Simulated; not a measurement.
{"formula": "Hf2CoRhSb2", "space_group": "Pm", "property": "refractive index and optical absorption", "method": {"name": "r²SCAN by independent particles, moved to HSE06's gap, without excitons, local fields, phonons or spin–orbit coupling", "program": "dft", "known_error": "In our tests on 54 crystals with direct gaps over 1.2 eV, it missed the refractive index measured below the gap by 3% on average, while Abbe numbers were about a quarter too high, and absorption near the edge was often only half the measured."}, "notes": ["If p, d or f levels of Sb form a band edge, spin–orbit coupling mixes them, which can brighten a weak or forbidden transition, though not one that parity forbids.", "The onsets share the error of HSE06's gap. In our tests on eight compounds of Cr, Fe, Co or Ni without moments, HSE06's gap was always wider than the measured one, by 0.5 to 2.3 eV, about as much as it lay above plain r²SCAN's.", "The remaining notes are on the crystal's structure and ground state.", "r²SCAN puts the magnetic metals Cr, Fe and Co too low in energy beside many of their compounds, so one that has been made can seem unstable, most of all where that element is among its competing phases."], "caution": "Some of these results are doubtful; see the notes after them.", "structure": {"cell": {"a": 7.542, "b": 4.346, "c": 14.427, "beta": 99.87}, "sites": [["Hf", "1a", 0, 0, 0], ["Hf", "1a", 0.2437, 0, 0.7507], ["Hf", "1a", 0.4927, 0, 0.5021], ["Hf", "1a", 0.7469, 0, 0.2442], ["Hf", "1b", 0.0043, 0.5, 0.5034], ["Hf", "1b", 0.2463, 0.5, 0.2444], ["Hf", "1b", 0.5009, 0.5, 0.0029], ["Hf", "1b", 0.7574, 0.5, 0.7548], ["Co", "1a", 0.186, 0, 0.565], ["Co", "1a", 0.6872, 0, 0.062], ["Co", "1a", 0.9397, 0, 0.8154], ["Co", "1b", 0.1864, 0.5, 0.0612], ["Rh", "1a", 0.4334, 0, 0.3096], ["Rh", "1b", 0.4369, 0.5, 0.8145], ["Rh", "1b", 0.6868, 0.5, 0.5657], ["Rh", "1b", 0.9363, 0.5, 0.3101], ["Sb", "1a", 0.1237, 0, 0.3797], ["Sb", "1a", 0.3715, 0, 0.1191], ["Sb", "1a", 0.633, 0, 0.8787], ["Sb", "1a", 0.8815, 0, 0.6297], ["Sb", "1b", 0.1202, 0.5, 0.8782], ["Sb", "1b", 0.3669, 0.5, 0.6253], ["Sb", "1b", 0.6241, 0.5, 0.3756], ["Sb", "1b", 0.8733, 0.5, 0.1193]], "relaxed_in": "r²SCAN", "starting_structure": "a calculated one from the Open Quantum Materials Database"}, "values": {"refractive_index_at_long_wavelengths": 3.89, "electronic_permittivity": 15.1, "refractive_index_at_589_nm": 5.13, "refractive_index_at_589_nm_by_polarisation": {"along b": 5.08, "at 11° from a": 5.13, "at 21° from c": 5.18}, "birefringence_at_long_wavelengths": 0.015, "birefringence_at_589_nm": 0.103, "abbe_number": null, "onset_of_direct_absorption_at_1_per_μm_eV": 2.0, "onset_above_band_gap_eV": 0.85, "onset_of_direct_absorption_at_10_per_μm_eV": 2.21, "direct_absorption_at_589_nm_per_μm": 3.4, "efficiency_of_an_ideal_solar_cell_0.5_μm_thick_by_direct_absorption_percent": 13.0}, "ground_state": {"method": "r²SCAN", "program": "dft", "energy_above_hull_meV_per_atom": 13, "magnetic_order": "none"}, "notes_on_the_results": {"notes": ["Every transition is moved up by 0.22 eV, which makes the least direct gap 1.27 eV, as in HSE06. The band gap in HSE06 is 1.15 eV, and without phonons nothing is absorbed between the two.", "The transition across r²SCAN's least direct gap, at Γ, is forbidden or nearly so: its Kane energy 2|p|²/m is under 0.01 eV. The first transition at that point whose mean Kane energy is 1 eV or more lies 1.19 eV higher.", "Direct absorption that is under 1 per μm, but can still matter in a thick piece, begins at the least direct gap of 1.27 eV.", "The polarisations' onsets lie close together: their spread, from where one reaches 1 per μm to where all do, is 0.04 eV.", "Up to 8 eV, the mean ε₂, smoothed by 0.1 eV, has a peak of 25 at 3.6 eV.", "Light of 589 nm lies above the direct gap, so the index there is the real part of a complex one, which we haven't tested and which can change fast with the wavelength. The mean index rises by 1.1161 from 656 to 486 nm, for an Abbe number of 3.7, which doesn't count, since the crystal absorbs at or near those wavelengths.", "Sunlight (AM1.5G) offers 42.4 mA/cm² above the band gap of 1.15 eV, of which a film 500 nm thick on a mirror, with no reflection at its front, absorbs 17.0 by direct transitions. With only the radiative loss of a perfect absorber with that gap, a film's efficiency would be 13.0%.", "The remaining notes are on the crystal's structure and ground state.", "Without spin–orbit coupling, a narrow gap in r²SCAN of a compound of Sb, Te, Hg or Tl can be too wide as well as too narrow."]}, "run_times": {"this_property": ["HSE06 single point with band energies (24 atoms, 36 k-points, bands at 2 k-points): 2.9 min on 32 vCPUs (Intel Xeon).", "r²SCAN single point with independent-particle optics (24 atoms, 64 k-points, 403 bands, k·p interpolation between the k-points): 3.4 min on 16 vCPUs (Intel Xeon).", "r²SCAN single point with independent-particle optics (24 atoms, 64 k-points, 1 k-point for the optics, 114 empty bands): 2.6 min on 16 vCPUs (Intel Xeon).", "Together these used 3.1 vCPU-hours."]}}